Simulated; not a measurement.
{"formula": "Rb3Nb2S11", "space_group": "P2_1/c", "property": "spin–orbit splittings at the band edges", "method": {"name": "r²SCAN with spin–orbit coupling", "program": "dft", "known_error": "In our tests on 11 semiconductors with no atom heavier than tellurium, r²SCAN's split-off energies were typically 5% under the measured ones (in Carrier and Wei, arXiv:cond-mat/0403409), while its gaps are usually too narrow, and its spin splittings have had only one test against measurement (Sakano et al., arXiv:1205.3005)."}, "notes": ["The bands, and so the gap, were made self-consistent with spin–orbit coupling, with no atom moved.", "The crystal has an inversion, which with time reversal keeps every level twofold, so no band's spins are split.", "Coordinates of k are in the reciprocal axes of the conventional cell.", "The remaining notes are on the crystal's structure and ground state.", "The gap in r²SCAN+rVV10 is typically 20 to 30% too narrow, by our tests."], "values": {"r²SCAN_gap_without_the_coupling_eV": 1.71, "r²SCAN_gap_with_the_coupling_eV": 1.71, "valence_top_at": "Γ", "conduction_bottom_at": "near k = (0.5, 0.17, 0)", "valence_spin_splitting_meV": 0, "valence_spin_splitting_coefficient_α_eV_Å": 0, "conduction_spin_splitting_meV": 0, "conduction_spin_splitting_coefficient_α_eV_Å": 0}, "structure": {"cell": {"a": 11.738, "b": 7.973, "c": 19.13, "beta": 104.83}, "sites": [["Rb", "4e", 0.0051, 0.1707, 0.3414], ["Rb", "4e", 0.2313, 0.1839, 0.1159], ["Rb", "4e", 0.4548, 0.148, 0.356], ["Nb", "4e", 0.1994, 0.7316, 0.995], ["Nb", "4e", 0.2873, 0.6344, 0.3357], ["S", "4e", 0.0038, 0.1254, 0.5151], ["S", "4e", 0.0796, 0.5126, 0.4529], ["S", "4e", 0.1023, 0.7268, 0.8382], ["S", "4e", 0.2002, 0.6069, 0.7763], ["S", "4e", 0.2247, 0.081, 0.762], ["S", "4e", 0.2583, 0.0536, 0.4712], ["S", "4e", 0.2548, 0.0059, 0.9497], ["S", "4e", 0.2623, 0.7359, 0.6137], ["S", "4e", 0.3752, 0.6359, 0.9603], ["S", "4e", 0.4771, 0.7137, 0.3127], ["S", "4e", 0.4885, 0.5618, 0.4027]], "relaxed_in": "r²SCAN+rVV10", "starting_structure": "a measured one from the Crystallography Open Database"}, "ground_state": {"method": "r²SCAN+rVV10", "program": "dft", "energy_above_hull_meV_per_atom": 0, "magnetic_order": "none"}, "notes_on_the_results": {"notes": ["Without the coupling, neither edge is a threefold level that lies clear of the other bands, so no split-off energy is given."]}, "run_times": {"this_property": ["r²SCAN single point, 2 runs (64 atoms): 6 s (9 k-points) and 27 s (32 k-points) on 16 vCPUs (AMD EPYC).", "r²SCAN single point with band energies, 3 runs (64 atoms, 9 k-points): from 21 s (bands at 23 k-points) to 57 s (bands at 33 k-points) on 16 vCPUs, summing to 2.0 min.", "r²SCAN+SOC single point with band energies (64 atoms, 9 k-points, with a search for the band edges over many further k-points): 2.6 min on 16 vCPUs (Intel Xeon).", "Together these used 83 vCPU-minutes."]}}